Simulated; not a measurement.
{"formula": "Ni3Ge2", "space_group": "Pnma", "property": "electric field gradients and quadrupole couplings", "method": {"name": "r²SCAN", "program": "our DFT code", "known_error": "In our tests on 74 crystals, 83 quadrupole couplings of various elements lay typically 10% from the measured ones, and within 25% four times in five, though small ones can be far off."}, "notes": ["The gradients are for atoms at rest. Vzz is the tensor's principal value of largest size. A coupling is the size of eQVzz/h, for the isotope's tabulated quadrupole moment Q (Stone, IAEA, INDC(NDS)-0833, 2021). A site's number counts its element's sites in the structure's order."], "caution": "Some of these results are doubtful; see the notes after them.", "structure": {"cell": {"a": 6.616, "b": 4.932, "c": 7.658}, "sites": [["Ni", "4c", 0.0902, 0.25, 0.1316], ["Ni", "8d", 0.2472, 0.0004, 0.8796], ["Ge", "4c", 0.4067, 0.25, 0.6368], ["Ge", "4c", 0.4394, 0.25, 0.0941]], "relaxed_in": "r²SCAN", "starting_structure": "a guess, made by putting other elements into another crystal's structure, and relaxing or resizing it with learned potentials"}, "values": {"sites": {"Ni1": {"Vzz_1e21_V_per_m2": -1.62, "asymmetry": 0.75, "isotope": "61Ni", "quadrupole_coupling_size_MHz": 6.34, "highest_NQR_line_MHz": 3.45}, "Ni2": {"Vzz_1e21_V_per_m2": 2.29, "asymmetry": 0.94, "isotope": "61Ni", "quadrupole_coupling_size_MHz": 8.96, "highest_NQR_line_MHz": 5.09}, "Ge1": {"Vzz_1e21_V_per_m2": 7.78, "asymmetry": 0.68, "Vzz_axis": "at 90° to its shortest bond (to Ni)", "isotope": "73Ge", "quadrupole_coupling_size_MHz": 36.9, "highest_NQR_line_MHz": 5.9}, "Ge2": {"Vzz_1e21_V_per_m2": -14.4, "asymmetry": 0.51, "Vzz_axis": "at 36° to its shortest bond (to Ni)", "isotope": "73Ge", "quadrupole_coupling_size_MHz": 68.3, "highest_NQR_line_MHz": 11.1}}}, "ground_state": {"method": "r²SCAN", "program": "our DFT code", "energy_above_hull_meV_per_atom": 0, "magnetic_order": "none"}, "notes_on_the_results": {"notes": ["By Löwdin's projections, Ge1's p orbital along the axis of Vzz holds 0.93 electrons, and the two across it 1.06 each on average; Ge2's p orbital along the axis of Vzz holds 1.15 electrons, and the two across it 0.93 each on average. These counts move charge from anions to cations, so they compare only between sites with like neighbours, and to about 0.03 electron. In our tests such counts followed large changes of a gradient, but not always those of about 10%.", "The gradient at Ni1 and Ni2 is less sure than the known error says. In our repeats of gradients over 0.3 × 10²¹ V/m² that passed our other checks, our DFT code's and VASP's sizes differed by over a quarter at 17 of 48 sites of Ni and 12 of 44 of Ir, against 4% of all others.", "At Ni1 and Ni2, a coarser mesh of k-points may change the gradient by up to a quarter, or by 0.04 × 10²¹ V/m² where it is small.", "Where the asymmetry is near 1, Vzz's sign and axis say little.", "The remaining notes are on the crystal's structure and ground state.", "Learned potentials relaxed some other structures of this formula and put them higher, and DFT didn't calculate them, so one may still be lower."]}, "run_times": {"this_property": ["Our DFT code, r²SCAN single point with electric field gradients, 2 runs (20 atoms): 25 s (360 k-points) and 35 s (756 k-points) on 16 vCPUs (AMD EPYC).", "Our DFT code, r²SCAN single point (20 atoms, 360 k-points): 26 s on 16 vCPUs (AMD EPYC).", "Together these used 23 vCPU-minutes."]}}